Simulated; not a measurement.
{"formula": "Cs2C2O4", "space_group": "P2_1/c", "property": "point defect", "of": {"defect": "Cl on O's site", "site": ["O", "4e", 0.5002, 0.152, 0.7657]}, "method": {"name": "r²SCAN supercell at one k-point, searched from several starting structures in PBEsol, corrected for its size, and set against HSE06's band edges", "program": "VASP 6.6.1, with our DFT code for the band edges and the permittivity, and pydefect 0.10.1 for the correction"}, "notes": ["Only the nearest neighbours are listed, so longer bonds may be left out.", "The remaining notes are on the crystal's structure and ground state.", "The gap in r²SCAN is typically 20 to 30% too narrow, by our tests."], "caution": "Some of these results are doubtful; see the notes after them.", "values": {"stable_charges": null, "transition_levels": null, "formation_energy_with_fermi_level_at_valence_band_top_eV": null, "formation_energy_with_fermi_level_in_mid_gap_eV": null}, "structure": {"cell": {"a": 6.587, "b": 10.968, "c": 8.641, "beta": 97.28}, "sites": [["Cs", "4e", 0.2144, 0.2018, 0.0177], ["Cs", "4e", 0.2693, 0.5894, 0.1663], ["C", "4e", 0.1894, 0.5563, 0.7754], ["C", "4e", 0.3343, 0.6085, 0.6671], ["O", "4e", 0.046, 0.625, 0.8052], ["O", "4e", 0.2262, 0.0494, 0.3297], ["O", "4e", 0.2768, 0.6072, 0.5227], ["O", "4e", 0.5002, 0.152, 0.7657]], "relaxed_in": "r²SCAN", "starting_structure": "a measured one from the Crystallography Open Database"}, "ground_state": {"method": "r²SCAN", "program": "our DFT code", "energy_above_hull_meV_per_atom": 19, "magnetic_order": "none"}, "notes_on_the_results": {"notes": ["Charges from +1 to −3 were calculated, in a supercell of 64 atoms whose images lie 10.2 Å apart. There, at one mean-value k-point, away from Γ, VASP relaxed 20 defect structures with PBEsol, and then, with r²SCAN, the best at each charge that the defect held. A relaxation stops, often at its first step in the second functional, once it is predicted to gain under 4 meV more in the first or 8 meV in the second, and that gain is counted. One that runs out of steps may have up to 50 meV left. The size correction (after Kumagai and Oba) uses a static permittivity of 5.9 to 7.0 by axis. Of three sites it is on the one that is lowest at a charge of +1, by 0.02 and 0.05 eV in PBEsol. Its other charges were started only there, and on another site its levels may differ. Of the four sites that O has, only three were calculated.", "The band edges are HSE06's, by our DFT code, 5.9 eV apart. Aligned by the mean electrostatic potential, HSE06's valence-band top lies 0.81 eV below r²SCAN's, and its conduction-band bottom 0.43 eV above r²SCAN's, whose gap is 4.67 eV with the supercell's settings. Unless it is said below, a deep level stays put while those edges move, so its depth changes by that edge's shift.", "The defect's levels aren't settled, since at a charge of −3 the whole cell rearranged. Started from the same rearrangement, the perfect supercell gains nothing that matters in PBEsol, so the rearrangement is the defect's own, and reaches too far for this cell.", "The study goes on without counting those runs of the defect, so none of the numbers below is settled. As the Fermi level rises through the gap, the defect's charge goes from +1 to 0, then −1, then −2. (+1/0) lies 2.48 eV above the valence-band top and 3.43 eV below the conduction-band bottom. (0/−1) lies 3.67 eV above the valence-band top and 2.24 eV below the conduction-band bottom. (−1/−2) lies 5.14 eV above the valence-band top and 0.77 eV below the conduction-band bottom. A missing state could only deepen the donor level.", "At a charge of +1, it has 1 C at 1.81 Å, where O had 1 C at 1.26 Å. At a charge of 0, with one unpaired electron and 74% of the atoms' spin on one C and one O, it has 2 C at 2.36 to 2.82 Å, where O had 2 C at 1.26 to 2.36 Å, and lies 0.3 Å off the site, and one C atom has moved 0.9 Å away from the defect's site. At a charge of −1, it has 2 C at 2.89 to 3.35 Å, 4 Cs at 3.08 to 3.32 Å and 4 O at 3.14 to 3.46 Å, where O had 2 C at 1.26 to 2.36 Å, 4 O at 2.25 to 3.58 Å and 4 Cs at 3.10 to 3.24 Å, and lies 0.5 Å off the site, and one C atom has moved 1.7 Å away from the defect's site. At a charge of −2, with one unpaired electron and 61% of the atoms' spin on one C and one O, it has 5 Cs at 3.01 to 3.38 Å, 2 C at 3.02 to 3.18 Å and 5 O at 3.20 to 3.56 Å, where O had 2 C at 1.26 to 2.36 Å, 4 O at 2.25 to 3.58 Å and 4 Cs at 3.10 to 3.24 Å, and lies 1.0 Å off the site, and one O atom has moved 1.1 Å off its site.", "Formation energy, not settled: 3.14 eV with the Fermi level in mid-gap (0.65 eV at the valence-band top and 0.12 eV at the conduction-band bottom), under the conditions of growth that favour the defect most, with chemical potentials, counted from the elements at 0 K, of −2.23 eV for Cl and −2.25 eV for O, in equilibrium with elemental C, solid Cs₂C₂O₅ from our own calculations, solid Cs₂CO₃ from the Materials Project and solid CsCl from the Materials Project. These energies put the crystal 19 meV per atom above its competing phases of other formulas, which is within the functional's error, so it is taken as level with them, which narrows the chemical potentials' range or fixes them.", "At a charge of +1 the defect can capture an electron from the conduction-band bottom, which frees 3.43 eV. Its luminescence isn't settled, since its levels aren't, so these numbers are only for information. The atoms then move, by 5.6 amu^½ Å in mass-weighted distance, and give 1.70 eV to phonons, so the emission peaks at 1.73 eV. Of that relaxation, 0.45 eV is the correction for the cell's size, mostly for the ions' polarisation beyond it. The motion and its forces are only those within the cell. By the forces that set off that motion, the phonons' mean energy is 101 meV, and so the Huang–Rhys factor is 17. That makes the band 0.98 eV wide at half its height in the cold, and 1.00 eV at 300 K. The two states' parabolas cross 0.44 eV up, which is the classical barrier to capture without light. Any error in HSE06's gap passes into these energies.", "At a charge of −1 and −3 at least one starting structure didn't settle, or rearranged the whole cell, and is left out.", "These further numbers aren't settled. Another state at a charge of −3 isn't counted, since the whole cell rearranged. If it is counted, then by r²SCAN's own states, at +1, 0, −1, −2 and −3, (−2/−3) lies 0.15 eV below the conduction-band bottom.", "The remaining notes are on the crystal's structure and ground state.", "Only estimates put some other structures of this formula higher, so one may still be lower. They rest partly on a stored DFT result in our DFT code's r²SCAN+rVV10, shifted by a fit to the scale of our DFT code's r²SCAN, and partly on a structure that a learned potential relaxed, and DFT didn't."], "on_the_method": {"known_error": "Twenty donors' levels were 0.15 eV from measured ones on average, but the seven deeper than 0.1 eV were 0.4 off and the worst 1.4; formation energies were 0.5 eV off for Schottky and Frenkel pairs, nearly all in halides, and a like calculation of neutral oxygen vacancies was 0.8 eV off."}}, "run_times": {"this_property": ["Our DFT code, r²SCAN single point (32 atoms, 20 k-points): 27 s on 4 vCPUs (AMD EPYC).", "Our DFT code, HSE06 single point with band energies (32 atoms, 12 k-points, bands at 2 k-points): 3.5 min on 16 vCPUs (AMD EPYC).", "Our DFT code, r²SCAN single point with band energies (32 atoms, 45 k-points, bands at 4 k-points): 11 s on 16 vCPUs (AMD EPYC).", "Our DFT code, r²SCAN DFPT Γ-point phonons, permittivity and Born charges with their ground state (32 atoms, 20 k-points, further k-points of its own for the field's response): 81 s on 16 vCPUs (AMD EPYC).", "pydefect, finite-size charge corrections, 25 runs: 2 to 4 s each on 4 vCPUs (AMD EPYC), summing to 64 s.", "Its runs, timed or not, include those on the perfect crystal, and any on an element, but not those behind its hull of competing phases."]}}